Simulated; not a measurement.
{"formula": "Cs4NaNp3O12", "space_group": "I4/mmm", "property": "electric field gradients and quadrupole couplings", "method": {"name": "r²SCAN+U (U = 1 eV on Np)", "program": "dft", "known_error": "In our tests on 74 crystals, none a known magnet or with a U, 83 quadrupole couplings lay typically 10% from the measured ones, but small ones can be far off, and in four salts with nearly degenerate d orbitals Fe's Mössbauer splittings were mostly 1.6 to 3 times too large."}, "notes": ["The gradients are for atoms at rest. Vzz is the tensor's principal value of largest size. A coupling is the size of eQVzz/h, for the isotope's tabulated quadrupole moment Q (Stone, IAEA, INDC(NDS)-0833, 2021). A site's number counts its element's sites in the structure's order.", "Spin–orbit coupling is left out, which can move the gradients at and beside Np. In our tests it moved some heavy elements' by next to nothing, and Bi's in Bi₂Se₃ by over half.", "The gradients are those of the magnetic state, whose order, uneven filling of the orbitals or slight distortion can give a site a gradient or an asymmetry that the structure's symmetry forbids. Where it makes a site's atoms differ, the largest is given. An NQR line leaves out the hyperfine field of that order, which would split it.", "The remaining notes are on the crystal's structure and ground state.", "The ground state's moments on neptunium are the spins alone, without the orbital moments that spin–orbit coupling brings. The real moments on neptunium, and their order, may be quite different, or they may vanish.", "With spin–orbit coupling a gap in r²SCAN+U is usually too narrow, so it needn't be nearer the real one than the gap without.", "r²SCAN+U can choose the wrong magnetic order, or give one to a crystal that really has none.", "With a U, an order of the f orbitals can distort a crystal far more than it really does."], "caution": "The crystal's structure or ground state is in some doubt; see the notes after the results.", "structure": {"cell": {"a": 8.862, "c": 8.817}, "sites": [["Cs", "8f", 0.25, 0.25, 0.25], ["Na", "2a", 0, 0, 0], ["Np", "2b", 0, 0, 0.5], ["Np", "4c", 0, 0.5, 0], ["O", "4d", 0, 0.5, 0.25], ["O", "4e", 0, 0, 0.2889], ["O", "8i", 0.291, 0, 0], ["O", "8j", 0.2592, 0.5, 0]], "relaxed_in": "r²SCAN+U (U = 1 eV on Np)", "starting_structure": "a calculated one from the Alexandria database"}, "values": {"sites": {"Cs": {"Vzz_1e21_V_per_m2": 7.18, "asymmetry": 0.13, "isotope": "133Cs", "quadrupole_coupling_size_MHz": 0.595, "highest_NQR_line_MHz": 0.127}, "Na": {"Vzz_1e21_V_per_m2": -0.049, "asymmetry": 0.0, "Vzz_axis": "along c (towards a neighbouring O)", "isotope": "23Na", "quadrupole_coupling_size_MHz": 0.123, "highest_NQR_line_MHz": 0.062}, "Np1": {"Vzz_1e21_V_per_m2": null}, "Np2": {"Vzz_1e21_V_per_m2": null}, "O1": {"Vzz_1e21_V_per_m2": 4.27, "asymmetry": 0.0, "isotope": "17O", "quadrupole_coupling_size_MHz": 2.64, "highest_NQR_line_MHz": 0.792}, "O2": {"Vzz_1e21_V_per_m2": 4.78, "asymmetry": 0.0, "isotope": "17O", "quadrupole_coupling_size_MHz": 2.96, "highest_NQR_line_MHz": 0.887}, "O3": {"Vzz_1e21_V_per_m2": 4.01, "asymmetry": 0.16, "isotope": "17O", "quadrupole_coupling_size_MHz": 2.48, "highest_NQR_line_MHz": 0.741}, "O4": {"Vzz_1e21_V_per_m2": 4.6, "asymmetry": 0.06, "isotope": "17O", "quadrupole_coupling_size_MHz": 2.84, "highest_NQR_line_MHz": 0.853}}}, "ground_state": {"method": "r²SCAN+U", "program": "dft", "energy_above_hull_meV_per_atom": 15, "magnetic_order": "antiferromagnetic"}, "notes_on_the_results": {"notes": ["In 10²¹ V/m², Vzz comes out as +85.0 (asymmetry 0.00) at Np1 and +62.2 (asymmetry 0.34) at Np2. That isn't given as a value, since the f shell may be partly filled, and this calculation can't be relied on for which of its orbitals are filled.", "The remaining notes are on the crystal's structure and ground state.", "The crystal's relaxation began in space group Im-3m with 20 atoms in the primitive cell, and didn't keep that symmetry.", "The electrons with a U may settle in several states, and this is the lowest that a search found in this cell."]}, "run_times": {"this_property": ["r²SCAN+U single point with electric field gradients (20 atoms, 5×5×5 k-mesh, spin-polarised): 43 s on 16 vCPUs (Intel Xeon)."]}}